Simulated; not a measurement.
{"step": "CCCCC* → CCC* + C2*", "face": "Rh(211)", "about": "Part of a survey of atoms and small clusters of C, B, Si and P, some with N or O, which a precursor or co-reactant might leave in the thermal atomic layer deposition of Rh on itself. The slab was cut from the crystal at rev-vdW-DF2's lattice (a = 3.811 Å), and is 8.4 Å thick, with its lowest 50% of atoms held. It has (111) terraces three atoms wide, between (100) steps. In rev-vdW-DF2's tests of this slab with Cl, CO and an adatom, a finer k-mesh than the energies' moved an energy of adsorption by up to 0.02 eV (1.3%), a wider cell (where the site was the same) by 0.006 eV (0.4%), and more held layers by 0.03 eV (1.7%), where the percentages are of those energies' mean size. The clean slab has no moment in rev-vdW-DF2, but r²SCAN+rVV10 has a magnetic state that is 2 meV an atom lower, which isn't used.", "method": "Plane-wave PAW DFT in our DFT code. rev-vdW-DF2 made the structures and vibrations, from starts that learned potentials proposed, and r²SCAN+rVV10, optB88-vdW and RPBE are single points on those structures. optB88-vdW is close kin to rev-vdW-DF2, so their agreement shows little, and RPBE has no dispersion, so it binds large fragments too weakly. A star marks what is adsorbed. Each fragment is alone in its cell on a clean face, where a film that grows is crowded and rough. Energies are electronic, with no zero-point energy unless they say so. The slab is Rh72, with its lowest 36 atoms held, in a cell of 1.07 nm² by 22.5 Å, with a dipole correction. Its k-mesh is 2×2 shifted for structures and 3×3 for energies, which are extrapolated from a Gaussian smearing of 0.2 eV. Each energy had a search for lower electronic states. rev-vdW-DF2's also tested for a magnet, and the other methods have spin only where it found one. Wavenumbers are with the slab held still, so by the reduced mass the stretch of a bond to one of its atoms is too low, by up to about half where that atom is much the lighter. Reactants and products are each at their lowest found, and apart, from runs that aren't among those timed here. Atoms count as bonded within 1.22 times the sum of their covalent radii plus 0.1 Å, and hollows of different stacking aren't told apart.", "search": "The learned potential PET-MAD began 18 scans and 40 guesses with the bonds half made, and refined the lowest, which it also tried at 24 other places. Another learned potential climbed from 32 copies of the lowest tops. DFT tried 4 of the lowest paths, and a lower one may exist. Moves between sites and conformers are taken to be faster than the step. One calculator jumped between all these structures, which is the likely cause of any warning on its trajectory's energy.", "known_errors": ["Against 15 barriers of small molecules on Ru, Rh, Ir and NiAl, derived from measurements (three are those of functionals that match molecular beams, one of them RPBE), the mean absolute error was 0.41 eV (46% of the mean size) in rev-vdW-DF2, 0.50 (55%) in r²SCAN+rVV10, 0.35 (39%) in optB88-vdW and 0.16 (18%) in RPBE. On average rev-vdW-DF2 put the 7 from the gas 0.56 eV (77%) too low, the 5 splittings on the surface 0.29 eV (31%) too low and the 3 recombinations 0.28 eV (22%) too high. In rev-vdW-DF2, 29 differences between them of over 0.2 eV (0.87 on average) were 58% off, and 86% had the right sign. So rev-vdW-DF2 missed our pass mark (0.2 eV and 25%, with differences under 50% off and 85% right in sign). RPBE met it. Trends between faces are barely tested. No measured case had a halogen, a precursor or a large ligand, or was on Mo or a silicide.", "No measured case had B, Si, P, a bare cluster or a C–C scission, and the error in an energy of formation grows with each atom.", "A random 162 steps were searched again on PET-MAD alone, about three times as hard and from another seed. In rev-vdW-DF2 its top was over 0.1 eV lower (about 14% of a typical barrier) in 24, and that much higher in 11. Only 10 of the lower ones were converged saddles that lead to the products, and those were at most 0.5 eV lower.", "As a test of the program alone, VASP made r²SCAN+rVV10 single points on the same structures for 1099 steps of smaller fragments without spin. Its barriers differed from our DFT code's by a mean 0.004 eV (0.6% of their mean size), and by at most 0.03."], "outcome": "The top is a saddle that was converged on DFT's forces, with a negative curvature along its mode. DFT relaxations from its two sides gave the structures before and after it. Those could stop at 0.05 eV/Å, so either may be a shelf and no true minimum.", "top_above_the_reactants_eV": {"rev-vdW-DF2": 0.93, "r²SCAN+rVV10": 1.02, "optB88-vdW": 0.84, "RPBE": 0.78, "range": "0.24 eV, 27% of their mean size (0.18 eV without RPBE)"}, "reaction_energy_eV": {"rev-vdW-DF2": -0.7, "r²SCAN+rVV10": -0.8, "optB88-vdW": -0.69, "RPBE": -0.77, "range": "0.11 eV, 15% of their mean size (0.11 eV without RPBE)", "signs": "agree"}, "rates": {"about": "By transition-state theory, at kT/h over the highest in free energy of the top and the two sides, with no tunnelling, diffusion or count of equivalent paths. Where two fragments meet, a constant is per site, and is to be multiplied by both coverages. The adsorbate's atoms vibrate harmonically on a rigid slab, with imaginary modes and those under 50 cm⁻¹ raised to that, which understates the entropy of what is loosely bound.", "°C": [200, 300, 400], "forward": {"rev-vdW-DF2_zero_point_change_to_the_top_eV": -0.05, "rev-vdW-DF2_prefactor_over_the_top_at_300_°C_per_s": "1.8e+13", "log10_rate_constant_per_s": {"rev-vdW-DF2": [3.9, 5.6, 6.8], "r²SCAN+rVV10": [2.9, 4.7, 6.1], "optB88-vdW": [4.7, 6.3, 7.4], "RPBE": [5.4, 6.8, 7.8], "range": [2.5, 2.1, 1.7], "range_without_RPBE": [1.8, 1.6, 1.3]}}, "backward": {"rev-vdW-DF2_zero_point_change_to_the_top_eV": 0.0, "rev-vdW-DF2_prefactor_over_the_top_at_300_°C_per_s": "4.9e+12", "log10_rate_constant_per_s": {"rev-vdW-DF2": [-4.7, -1.7, 0.5], "r²SCAN+rVV10": [-6.7, -3.3, -0.9], "optB88-vdW": [-3.7, -0.9, 1.2], "RPBE": [-3.9, -1.0, 1.0], "range": [3.0, 2.4, 2.1], "range_without_RPBE": [3.0, 2.4, 2.1]}}}, "in_rev-vdW-DF2": {"apart": {"CCCCC*": "C to 3 Rh (×3); C to 2 Rh (×2)", "C2*": "C to 2 Rh; C to 3 Rh", "CCC*": "C to 3 Rh (×2); C to 2 Rh"}, "along_the_path": {"before": {"eV_against_the_top_on_the_structures_mesh": -0.85, "parting_C2–C3_Å": 1.39, "bonded": "C to 3 Rh (×2); C to 2 Rh (×3)"}, "top": {"eV_against_the_top_on_the_structures_mesh": 0.0, "parting_C2–C3_Å": 1.95, "bonded": "C to 3 Rh (×2); C to 2 Rh (×3)"}, "after": {"eV_against_the_top_on_the_structures_mesh": -0.51, "parting_C2–C3_Å": 2.82, "bonded": "C to 3 Rh (×2); C to 4 Rh; C to 2 Rh (×2)"}}, "at_the_top": {"bonds_to_the_slab_Å": {"C1–Rh(s)": [1.97, 2.03, 2.12], "C2–Rh(s)": [1.92, 2.08], "C3–Rh(s)": [2.0, 2.0], "C4–Rh(s)": [2.12, 2.37], "C5–Rh(s)": [2.0, 2.03, 2.06]}, "own_bonds_Å": {"C1–C2": 1.37, "C3–C4": 1.35, "C4–C5": 1.39}, "bader_charge_e": -1.23, "bader_charges_e": {"C1": -0.28, "C2": -0.25, "C3": -0.23, "C4": -0.19, "C5": -0.28}, "work_function_eV": {"clean": 5.15, "with_it": 5.35}, "d_band_centre_of_the_bonded_atoms_when_clean_eV": -1.79, "largest_move_of_a_slab_atom_Å": 0.31, "wavenumbers_cm-1": "379i 252 331 356 360 373 414 443 453 478 530 603 1032 1276 1443", "structure_Å": "C1 0.00 0.00 0.32; C2 -0.80 -1.09 0.52; C3 -2.62 -0.71 1.11; C4 -2.84 0.60 0.87; C5 -2.27 1.76 0.33; Rh(s) -0.74 -0.73 -1.52; Rh(s) 1.73 0.11 -0.61; Rh(s) -0.41 1.83 -0.47; Rh(s) -2.12 -2.47 0.30; Rh(s) -4.35 -0.67 0.11; Rh(s) -2.90 0.98 -1.47; Rh(s) -2.55 3.52 -0.56"}}, "run_times": ["a search for a fragment's poses with the learned potential PET-MAD (77 atoms): 505 s on 16 vCPUs (Intel Xeon).", "a search for a step's saddles with the learned potential PET-MAD (77 atoms): 695 s on 16 vCPUs (Intel Xeon).", "rev-vdW-DF2 search for a saddle and its ends in our DFT code, with the learned potential PET-MAD choosing the steps, 2 runs (77 atoms): 860 to 1,027 s each on 16 vCPUs (Intel Xeon).", "rev-vdW-DF2 relaxation of a slab in our DFT code (72 atoms): 34 s on 16 vCPUs (AMD EPYC).", "rev-vdW-DF2 single point on a slab in our DFT code, with a search for lower electronic states, 3 runs (72 to 77 atoms): 15 to 320 s each on 16 vCPUs (AMD EPYC).", "r²SCAN+rVV10 single point on a slab in our DFT code, with a search for lower electronic states, 2 runs (72 to 77 atoms): 139 to 142 s each on 16 vCPUs (AMD EPYC).", "optB88-vdW single point on a slab in our DFT code, with a search for lower electronic states, 2 runs (72 to 77 atoms): 33 to 178 s each on 16 vCPUs (AMD EPYC, Intel Xeon).", "RPBE single point on a slab in our DFT code, with a search for lower electronic states, 2 runs (72 to 77 atoms): 38 to 52 s each on 16 vCPUs (AMD EPYC).", "searches for saddles and their ends with a learned potential, and not DFT (77 atoms): 15 s on one shared H100.", "rev-vdW-DF2 force constants of an adsorbate by finite differences in our DFT code (77 atoms): 977 s on 16 vCPUs (Intel Xeon)."]}